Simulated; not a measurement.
{"material": "amorphous SiO₂/largely crystalline HfO₂ with an oxide layer of 75% V and 25% Ti", "family": "dipole layers between amorphous silica and largely crystalline hafnia", "design": {"dopant": "V", "codopant": "Ti", "share": 25}, "added_cations_1e14_per_cm2": {"Ti": 1.81, "V": 5.44}, "method": "Learned potentials made this structure. NEP89 quenched the two films, and PET-MAD relaxed them, and then, with every mass set to 25 u, melted the middle of the stack at 5000 K, held it at 3200 K for 4.5 ps, cooled it to 1400 K in 9 ps and then to 100 K, and relaxed it. r²SCAN at 500 eV (PAW, Γ point, dipole correction) then relaxed it for up to 12 steps, towards 0.12 eV/Å. Atoms tagged 0 stayed where the potentials put them, and those tagged 2 moved as one body. The undoped stacks' and crystalline oxides' values were calculated beforehand in the DFT code, with the same PAW files. A threshold shift is the vacuum step of a blank, which is the same stack with a layer of HfO₂, less this stack's.", "check_against_measurements": "This method missed its check: for six elements, differences between mean shifts were 0.32 V off, where 0.25 was allowed and predicting no change gives 0.44. That supports a large change's direction, and not its size. The other quantities are unchecked. Measured with Ti alone, in other stacks: about +0.25 V for 1 nm of its oxide (Maeng et al., Applied Physics Letters 96, 082905, 2010). No measured shift was compared for V.", "limits": "There is no silicon channel, gate metal or fixed charge, and the layer was put at the interface by hand. The potentials have no explicit long-range electrostatics. PET-MAD's energies favour large dipoles more than r²SCAN's do, so it probably exaggerates differences between layers. The slab's free faces can set its gap. The melt's height is fixed by an assumed volume for each oxide, which the added thickness mostly repeats.", "note": "This is one small glass. Its step scatters from glass to glass by 0.6 to 1.2 V, depending on the layer, so only the mean of many is a prediction. A state's shares are as the DFT code divides it among the atoms, and another division would give other shares.", "zero_of_the_shifts": "The blank only adds HfO₂ to HfO₂, which should shift nothing, yet its vacuum step lies 0.26 ± 0.05 V from that of the stack with no layer, for an unknown cause. So the zero of these shifts is unsure by about that much, and those from the blank were mostly more negative than the measured ones. This layer's mean shift is negative from the blank and positive from the stack with no layer, so the calculation doesn't show which way it moves a threshold.", "threshold_shift_of_all_cells_V": {"mean": -0.222, "standard_error": 0.061, "cells": 125, "mean_from_the_stack_with_no_layer": 0.061}, "r2SCAN": {"vacuum_step_hafnia_less_silica_eV": -1.009, "slab_gap_eV": 1.944, "highest_filled_state_shares": {"Si": 0.0, "O": 0.95, "Hf": 0.05, "Ti": 0.0, "V": 0.0}, "lowest_empty_state_shares": {"Si": 0.0, "O": 0.25, "Hf": 0.01, "Ti": 0.01, "V": 0.72}, "threshold_shift_V": -0.499, "largest_force_left_eV_per_angstrom": 0.104, "dopants": {"Ti": {"effective_coordination_number": 4.49, "oxygen_bond_angstrom": 1.877, "share_of_its_oxygens_on_Si": 0.0, "share_of_its_oxygens_on_Hf": 0.7}, "V": {"effective_coordination_number": 3.73, "oxygen_bond_angstrom": 1.7, "share_of_its_oxygens_on_Si": 0.2, "share_of_its_oxygens_on_Hf": 0.35}}, "Si_O_Si_bridges": 46, "oxygens_on_one_Si": 4, "O_O_bonds": 0}, "structure_from_the_learned_potentials": {"cell_angstrom": [10.5, 10.5, 30.0], "elements": "Si O O O O O O Si O Si O O Si O Si Si O O O O O O O Si O Si Si Si O Si O O Si O Si O O O Si Si O O O O O O Si Si O O O O O O Si Si O O O O O Si Si O O O O Si O Si O Si O Hf Hf O Hf Hf Hf O O Hf Hf O O Hf Hf O Hf O O O O O O O Hf O Hf Hf O O O Hf O O O O O O Hf O O Hf O O O Hf O O O Hf O O O Hf O Hf O O O O O O O Hf Hf O Hf Hf O O O O O O O Ti V O O O O O V O O O O O O O V O O Ti V V O O V", "tags": "000101010101000101100110101010011100000101101001111000110010110010111110122221212221221211212122211112212211221111111222222112211121212112212111111111111111111111111111111", "positions_angstrom": [[4.192, 7.309, 6.381], [10.113, 2.678, 7.057], [5.676, 0.878, 5.259], [4.585, 4.302, 12.018], [7.445, 2.252, 6.764], [0.694, 1.029, 17.705], [2.158, 2.069, 6.535], [5.271, 8.159, 11.983], [2.629, 6.923, 6.153], [1.3, 2.678, 12.641], [1.363, 6.406, 8.482], [2.548, 5.157, 10.631], [7.486, 5.762, 8.715], [6.693, 7.176, 8.602], [5.198, 10.013, 6.078], [8.629, 0.265, 9.916], [8.448, 8.192, 6.514], [7.658, 5.439, 10.299], [9.651, 9.512, 13.14], [10.499, 6.681, 6.114], [5.989, 3.708, 5.391], [4.04, 3.241, 9.755], [2.046, 7.685, 10.576], [3.377, 1.341, 7.331], [1.542, 9.463, 12.327], [1.363, 6.176, 6.854], [0.19, 10.356, 12.19], [5.959, 2.256, 6.141], [5.782, 9.588, 12.537], [1.162, 3.162, 7.217], [6.44, 9.789, 7.099], [9.001, 6.018, 12.596], [1.523, 6.258, 10.034], [10.047, 10.464, 10.688], [8.837, 1.728, 7.362], [5.156, 6.067, 6.022], [8.263, 9.516, 8.917], [6.666, 4.734, 7.761], [5.213, 7.354, 9.219], [0.075, 5.666, 12.286], [4.788, 8.552, 5.475], [5.819, 1.91, 12.375], [4.879, 5.858, 9.827], [4.737, 2.256, 7.241], [7.518, 0.435, 11.084], [1.644, 3.34, 8.773], [6.424, 5.077, 6.167], [6.603, 0.479, 12.419], [7.475, 0.503, 13.811], [5.378, 3.554, 14.378], [0.517, 4.123, 12.689], [8.926, 6.031, 8.032], [8.643, 1.626, 8.969], [3.774, 10.405, 6.747], [5.736, 3.477, 12.788], [7.533, 5.755, 11.903], [4.245, 7.67, 7.978], [7.83, 5.786, 5.666], [5.127, 8.43, 10.383], [1.404, 4.589, 6.53], [1.159, 6.792, 12.864], [2.153, 7.952, 12.178], [8.938, 6.659, 6.521], [8.978, 0.225, 6.749], [0.313, 1.373, 12.78], [2.813, 1.052, 8.828], [0.113, 5.812, 10.669], [2.614, 2.441, 9.71], [2.038, 2.344, 11.213], [4.068, 4.663, 10.533], [6.417, 6.961, 12.185], [8.029, 9.513, 7.307], [7.05, 10.198, 18.616], [9.479, 1.502, 24.314], [4.232, 9.335, 23.213], [0.733, 7.896, 24.738], [5.98, 1.5, 24.315], [7.947, 8.373, 19.27], [9.479, 6.751, 24.313], [4.264, 9.674, 21.133], [2.481, 8.218, 22.921], [7.729, 9.338, 23.217], [2.481, 6.748, 24.31], [4.122, 4.376, 21.076], [0.727, 5.455, 24.68], [0.73, 4.085, 23.212], [9.406, 0.465, 20.592], [7.725, 5.458, 24.687], [0.528, 2.899, 19.186], [2.214, 9.673, 19.453], [7.731, 2.65, 24.74], [6.946, 3.957, 16.557], [5.981, 2.97, 22.925], [2.99, 8.317, 15.271], [7.732, 7.899, 24.741], [4.23, 7.896, 24.739], [7.729, 4.088, 23.215], [7.129, 7.54, 17.431], [5.638, 0.499, 17.348], [6.033, 0.315, 20.468], [7.745, 9.578, 21.044], [2.48, 2.968, 22.92], [4.228, 2.647, 24.739], [3.926, 8.423, 19.505], [7.726, 0.209, 24.689], [9.468, 0.249, 22.73], [1.202, 3.516, 17.18], [1.509, 0.252, 15.301], [0.733, 2.646, 24.738], [2.476, 0.244, 22.728], [2.377, 5.806, 20.643], [4.206, 3.879, 16.911], [4.063, 6.903, 20.89], [4.381, 3.252, 19.435], [9.274, 1.913, 19.076], [1.006, 8.799, 17.208], [6.01, 4.651, 19.25], [0.731, 9.334, 23.212], [9.479, 8.223, 22.925], [5.976, 0.248, 22.729], [0.727, 0.206, 24.682], [4.23, 4.085, 23.212], [2.477, 5.494, 22.728], [9.428, 4.361, 19.045], [5.999, 2.148, 18.574], [5.981, 6.748, 24.314], [5.974, 5.497, 22.727], [5.97, 6.055, 20.695], [5.815, 9.386, 16.045], [3.652, 0.294, 13.635], [4.231, 0.205, 24.685], [7.814, 4.342, 21.101], [5.981, 8.221, 22.926], [4.513, 1.718, 20.764], [9.468, 5.498, 22.728], [7.705, 3.217, 19.449], [9.538, 5.733, 20.554], [9.48, 2.972, 22.925], [2.48, 1.499, 24.312], [2.635, 0.721, 20.615], [4.23, 5.454, 24.684], [0.448, 9.476, 21.161], [5.924, 7.902, 19.675], [0.817, 4.299, 20.846], [4.171, 1.266, 16.072], [3.762, 7.814, 12.541], [2.326, 2.613, 13.923], [0.643, 8.412, 19.645], [5.594, 4.433, 15.867], [4.531, 10.35, 18.743], [4.357, 7.684, 17.51], [7.842, 6.855, 20.739], [5.614, 6.165, 15.56], [7.535, 1.658, 20.782], [0.469, 10.356, 16.62], [7.788, 8.335, 14.663], [2.815, 4.809, 18.85], [9.645, 9.624, 19.098], [2.23, 7.269, 19.053], [7.084, 4.337, 12.573], [9.297, 10.264, 15.959], [0.705, 1.521, 20.718], [3.002, 1.143, 14.777], [0.714, 6.917, 20.989], [2.592, 2.285, 19.225], [2.515, 7.705, 16.697], [5.821, 7.744, 16.466], [2.527, 4.499, 17.179], [2.169, 5.868, 16.284], [9.681, 7.194, 19.07], [8.53, 9.728, 14.454]]}, "structure_after_r2SCAN": {"cell_angstrom": [10.5, 10.5, 30.0], "elements": "Si O O O O O O Si O Si O O Si O Si Si O O O O O O O Si O Si Si Si O Si O O Si O Si O O O Si Si O O O O O O Si Si O O O O O O Si Si O O O O O Si Si O O O O Si O Si O Si O Hf Hf O Hf Hf Hf O O Hf Hf O O Hf Hf O Hf O O O O O O O Hf O Hf Hf O O O Hf O O O O O O Hf O O Hf O O O Hf O O O Hf O O O Hf O Hf O O O O O O O Hf Hf O Hf Hf O O O O O O O Ti V O O O O O V O O O O O O O V O O Ti V V O O V", "tags": "000101010101000101100110101010011100000101101001111000110010110010111110122221212221221211212122211112212211221111111222222112211121212112212111111111111111111111111111111", "positions_angstrom": [[4.192, 7.309, 6.381], [10.113, 2.678, 7.057], [5.676, 0.878, 5.259], [4.488, 4.403, 12.036], [7.445, 2.252, 6.764], [0.06, 1.174, 17.993], [2.158, 2.069, 6.535], [5.207, 8.225, 11.976], [2.629, 6.923, 6.153], [1.223, 2.721, 12.596], [1.363, 6.406, 8.482], [2.49, 5.196, 10.622], [7.486, 5.762, 8.715], [6.693, 7.176, 8.602], [5.198, 10.013, 6.078], [8.561, 0.28, 9.918], [8.448, 8.192, 6.514], [7.617, 5.452, 10.308], [9.572, 9.573, 13.217], [10.499, 6.681, 6.114], [5.989, 3.708, 5.391], [4.01, 3.261, 9.787], [1.998, 7.734, 10.593], [3.377, 1.341, 7.331], [1.457, 9.494, 12.339], [1.363, 6.176, 6.854], [0.105, 10.384, 12.236], [5.959, 2.256, 6.141], [5.654, 9.696, 12.499], [1.162, 3.162, 7.217], [6.44, 9.789, 7.099], [8.935, 6.064, 12.589], [1.48, 6.312, 10.039], [9.937, 10.48, 10.75], [8.837, 1.728, 7.362], [5.156, 6.067, 6.022], [8.263, 9.516, 8.917], [6.666, 4.734, 7.761], [5.213, 7.354, 9.219], [0.001, 5.709, 12.258], [4.788, 8.552, 5.475], [5.669, 2.013, 12.346], [4.852, 5.868, 9.819], [4.737, 2.256, 7.241], [7.374, 0.501, 11.0], [1.644, 3.34, 8.773], [6.424, 5.077, 6.167], [6.469, 0.589, 12.34], [7.387, 0.678, 13.688], [5.233, 3.663, 14.398], [0.416, 4.149, 12.614], [8.926, 6.031, 8.032], [8.643, 1.626, 8.969], [3.774, 10.405, 6.747], [5.622, 3.572, 12.818], [7.464, 5.806, 11.906], [4.245, 7.67, 7.978], [7.83, 5.786, 5.666], [5.092, 8.447, 10.368], [1.404, 4.589, 6.53], [1.1, 6.808, 12.851], [2.089, 7.993, 12.202], [8.938, 6.659, 6.521], [8.978, 0.225, 6.749], [0.26, 1.408, 12.8], [2.813, 1.052, 8.828], [0.052, 5.89, 10.648], [2.602, 2.438, 9.712], [1.976, 2.34, 11.193], [4.008, 4.703, 10.532], [6.372, 7.039, 12.182], [8.029, 9.513, 7.307], [6.43, 10.269, 18.859], [8.742, 1.588, 24.539], [3.494, 9.422, 23.438], [-0.004, 7.983, 24.962], [5.243, 1.587, 24.54], [7.244, 8.414, 19.496], [8.742, 6.838, 24.538], [3.527, 9.734, 21.323], [1.744, 8.305, 23.146], [6.992, 9.425, 23.441], [1.744, 6.835, 24.535], [3.367, 4.454, 21.322], [-0.01, 5.542, 24.905], [-0.007, 4.171, 23.436], [8.661, 0.544, 20.804], [6.988, 5.544, 24.911], [-0.219, 2.97, 19.383], [1.506, 9.766, 19.629], [6.994, 2.737, 24.965], [6.1, 4.174, 16.884], [5.244, 3.057, 23.15], [2.296, 8.265, 15.198], [6.994, 7.986, 24.966], [3.493, 7.983, 24.964], [6.992, 4.174, 23.439], [6.431, 7.536, 17.662], [5.098, 0.555, 17.588], [5.305, 0.377, 20.716], [7.006, 9.638, 21.273], [1.743, 3.055, 23.144], [3.491, 2.734, 24.964], [3.202, 8.499, 19.683], [6.988, 0.295, 24.914], [8.731, 0.336, 22.954], [0.535, 3.655, 17.43], [1.368, 0.67, 15.644], [-0.004, 2.733, 24.963], [1.739, 0.331, 22.953], [1.67, 5.873, 20.836], [3.359, 4.17, 16.583], [3.336, 6.988, 21.095], [3.656, 3.282, 19.744], [8.524, 1.971, 19.284], [0.466, 9.049, 17.244], [5.266, 4.7, 19.523], [-0.006, 9.421, 23.437], [8.742, 8.309, 23.15], [5.238, 0.334, 22.954], [-0.01, 0.292, 24.906], [3.493, 4.172, 23.437], [1.74, 5.58, 22.952], [8.679, 4.429, 19.258], [5.272, 2.198, 18.842], [5.244, 6.835, 24.538], [5.237, 5.584, 22.952], [5.234, 6.14, 20.923], [5.257, 9.407, 16.229], [3.403, 0.27, 13.866], [3.494, 0.292, 24.909], [7.102, 4.422, 21.331], [5.244, 8.308, 23.15], [3.758, 1.743, 21.022], [8.731, 5.584, 22.953], [6.97, 3.296, 19.691], [8.82, 5.796, 20.776], [8.743, 3.059, 23.15], [1.743, 1.586, 24.537], [1.845, 0.77, 20.857], [3.493, 5.541, 24.908], [-0.188, 9.608, 21.394], [5.198, 7.969, 19.854], [0.105, 4.4, 21.009], [4.042, 1.542, 16.106], [3.705, 7.876, 12.554], [2.263, 2.736, 13.859], [-0.058, 8.464, 19.923], [4.955, 4.584, 15.862], [3.869, 10.374, 18.853], [3.621, 7.776, 17.624], [7.115, 6.926, 20.956], [5.011, 6.334, 15.601], [6.798, 1.725, 21.018], [0.123, 10.661, 16.736], [7.577, 8.628, 14.761], [2.307, 4.914, 18.976], [8.952, 9.66, 19.367], [1.491, 7.345, 19.289], [6.985, 4.407, 12.596], [9.058, 10.656, 15.922], [-0.062, 1.624, 20.934], [2.85, 1.346, 14.864], [0.001, 6.999, 21.247], [1.857, 2.383, 19.504], [1.852, 7.859, 16.712], [5.144, 7.794, 16.675], [1.822, 4.683, 17.328], [1.249, 6.072, 16.579], [8.986, 7.244, 19.304], [8.387, 9.95, 14.446]]}, "run_times": ["melt and quench of 2 cells with the learned potential PET-MAD, 64 runs (171 atoms): 2,806 to 5,474 s each on 4 vCPUs (AMD EPYC, Intel Xeon).", "r²SCAN relaxation, 127 runs (171 atoms): 115 to 875 s each on 16 vCPUs (AMD EPYC, Intel Xeon).", "HSE06 single point, 4 runs (171 atoms): 516 to 1,240 s each on 16 vCPUs (AMD EPYC, Intel Xeon)."]}